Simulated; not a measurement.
{"formula": "Na2LiB5P2O14", "space_group": "P2_1/m", "property": "Bader charges", "method": {"name": "r²SCAN, with Bader's analysis of the density", "program": "our DFT code", "known_error": "In our tests on over 100 crystals, our DFT code's and VASP's mean charges of an element differed by 0.01 e in the median, and by about 0.3 e at most, in perchlorates, where our DFT code's match a calculation with all the electrons."}, "notes": ["Sites are numbered by element in the order of the structure's list, and are given only where an element's atoms differ by 0.05 e or more.", "A Bader charge is not an oxidation state: in a salt it's usually smaller, and in an alloy it also counts how the atoms share the space.", "Our own script averages the atoms' charges, and gives any maximum of the density on a bond between two like atoms of a non-metal or metalloid to those atoms.", "The remaining notes are on the crystal's structure and ground state.", "The gap in r²SCAN is typically 20 to 30% too narrow, by our tests."], "values": {"mean_charges_e": {"Na": 0.91, "Li": 0.91, "B": 2.44, "P": 3.89, "O": -1.62}, "charges_of_unlike_sites_e": {"O1": -1.64, "O2": -1.64, "O3": -1.66, "O4": -1.64, "O5": -1.64, "O6": -1.64, "O7": -1.61, "O8": -1.62, "O9": -1.59, "O10": -1.61}, "mean_basin_volumes_Å3": {"Na": 8.9, "Li": 3.2, "B": 1.4, "P": 2.8, "O": 16.4}}, "structure": {"cell": {"a": 8.214, "b": 9.209, "c": 8.348, "beta": 115.82}, "sites": [["Na", "2e", 0.1038, 0.25, 0.0366], ["Na", "2e", 0.3399, 0.25, 0.4615], ["Li", "2e", 0.5148, 0.25, 0.2156], ["B", "2e", 0.1094, 0.25, 0.6989], ["B", "2e", 0.4475, 0.25, 0.8491], ["B", "2e", 0.7658, 0.25, 0.0443], ["B", "2e", 0.7787, 0.25, 0.596], ["B", "2e", 0.9154, 0.25, 0.3833], ["P", "4f", 0.3479, 0.5575, 0.2281], ["O", "2e", 0.0887, 0.25, 0.5248], ["O", "2e", 0.2717, 0.25, 0.8428], ["O", "2e", 0.5864, 0.25, 0.0277], ["O", "2e", 0.766, 0.25, 0.4156], ["O", "2e", 0.911, 0.25, 0.2198], ["O", "2e", 0.9617, 0.25, 0.7316], ["O", "4f", 0.202, 0.6185, 0.0495], ["O", "4f", 0.317, 0.618, 0.387], ["O", "4f", 0.3453, 0.1045, 0.2327], ["O", "4f", 0.4659, 0.1184, 0.7482]], "relaxed_in": "r²SCAN", "starting_structure": "a calculated one from the Materials Project"}, "ground_state": {"method": "r²SCAN", "program": "our DFT code", "energy_above_hull_meV_per_atom": 0, "magnetic_order": "none"}, "notes_on_the_results": {"notes": ["The basins leave out 7% of the cell, where the density is under 0.001 electrons per bohr³."]}, "run_times": {"this_property": ["Our DFT code, r²SCAN single point with Bader charges (48 atoms, 72 k-points): 41 s on 16 vCPUs (AMD EPYC)."]}}